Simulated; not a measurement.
{"formula": "Rb2ReOCl5", "space_group": "I4mm", "property": "orbital make-up of the electronic states", "method": {"name": "r²SCAN+rVV10, with Löwdin's projections of the states", "program": "our DFT code", "known_error": "In our tests on 61 crystals, our DFT code and VASP agreed within 0.05 eV on a centre and 1 point on a share nine times in ten, but another choice of orbitals often changes a share by 10 to 60% of itself, and typically moves a centre by 0.1 eV, or by 0.3 for an early metal's d and 0.7 for a metal's p."}, "notes": ["Our DFT code projects the states on free atoms' orbitals, made orthogonal by Löwdin's method, and our own script averages over energy, so counts and shares are approximate.", "A shell's centre is the mean energy of the middle 80% of its filled states, over all its element's atoms, and its marks are the means around their 10% and 90% points. Its count includes its share of the bonds, so a formally empty shell has one too.", "What a shell has below the lowest energy that is counted, as in the 2s bands of N, O and F, is left out, so its count can be short.", "Energies are from the valence-band top, and states are counted down to −12 eV, or −17 for Rb 4p. A shell may have gaps between its marks, so its centre is a mean and needn't be a level. Weight in a distant band can pull a mark far out, and the centre too.", "The shares of the highest filled and the lowest empty state are means over any states that are degenerate with them. Those within 0.3 eV can differ, since a flatter band nearby can outweigh that state.", "The rest of the states lies in shells that aren't named, such as most elements' outer s, or in no orbital, as between the atoms. Most metals' empty p shells aren't projected on, so their neighbours' counts and shares take in part of that weight.", "These states are calculated without spin–orbit coupling, which would split Rb 4p and Re 5d."], "caution": "The crystal's structure or ground state is in some doubt; see the notes after the results.", "values": {"filled_shells": {"Rb 4p": {"electrons_per_atom": 6.0, "centre_eV": -10.43, "lower_mark_eV": -10.5, "upper_mark_eV": -10.4}, "Re 5d": {"electrons_per_atom": 4.7, "centre_eV": -4.34, "lower_mark_eV": -6.5, "upper_mark_eV": -0.2}, "O 2p": {"electrons_per_atom": 4.5, "centre_eV": -5.74, "lower_mark_eV": -6.7, "upper_mark_eV": -3.3}, "Cl 3p": {"electrons_per_atom": 5.5, "centre_eV": -3.4, "lower_mark_eV": -5.4, "upper_mark_eV": -2.1}}, "shares_within_0.3_eV_of_the_valence_band_top_percent": {"Re 5d": 66, "Cl 3p": 31, "the rest": 2}, "shares_within_0.3_eV_of_the_conduction_band_bottom_percent": {"Re 5d": 60, "O 2p": 25, "Cl 3p": 11, "the rest": 4}, "shares_of_the_highest_filled_state_percent": {"Re 5d": 65, "Cl 3p": 34, "the rest": 1}, "shares_of_the_lowest_empty_state_percent": {"Re 5d": 61, "O 2p": 26, "Cl 3p": 8, "the rest": 6}}, "structure": {"cell": {"a": 7.092, "c": 9.222}, "sites": [["Rb", "4b", 0, 0.5, 0], ["Re", "2a", 0, 0, 0.2268], ["O", "2a", 0, 0, 0.0449], ["Cl", "2a", 0, 0, 0.4929], ["Cl", "8c", 0.2371, 0.2371, 0.25]], "relaxed_in": "r²SCAN+rVV10", "starting_structure": "a calculated one from the Alexandria database"}, "ground_state": {"method": "r²SCAN+rVV10", "program": "our DFT code", "energy_above_hull_meV_per_atom": 49, "magnetic_order": "none"}, "notes_on_the_results": {"notes": ["The highest energy at which Rb 4p holds most of the states is −10.32 eV, and the next band begins 3.45 eV above that.", "The remaining notes are on the crystal's structure and ground state.", "At its size, the gap in r²SCAN+rVV10 is typically 20 to 40% too narrow, by our tests, and can be under half the real one."]}, "run_times": {"this_property": ["Our DFT code, r²SCAN+rVV10 single point with density of states (9 atoms, 6×6×6 k-mesh, 11×11×11 k-mesh for the density of states): 37 s on 16 vCPUs (Intel Xeon)."]}}